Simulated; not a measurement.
{"material": "amorphous SiO₂/largely crystalline HfO₂ with an oxide layer of 50% Ho and 50% Tl", "family": "dipole layers between amorphous silica and largely crystalline hafnia", "design": {"dopant": "Ho", "codopant": "Tl", "share": 50}, "added_cations_1e14_per_cm2": {"Ho": 3.63, "Tl": 3.63}, "method": "Learned potentials made this structure. NEP89 quenched the two films, and PET-MAD relaxed them, and then, with every mass set to 25 u, melted the middle of the stack at 5000 K, held it at 3200 K for 4.5 ps, cooled it to 1400 K in 9 ps and then to 100 K, and relaxed it. r²SCAN in our DFT code at 500 eV (PAW, Γ point, dipole correction) then relaxed it for up to 12 steps, towards 0.12 eV/Å. Atoms tagged 0 stayed where the potentials put them, and those tagged 2 moved as one body. The undoped stacks' and crystalline oxides' values were calculated beforehand in our DFT code, with the same PAW files. A threshold shift is the vacuum step of a blank, which is the same stack with a layer of HfO₂, less this stack's. The learned potential is poor for open 4f shells, so it melted Y in place of Ho, and only the DFT relaxation tells the two apart. There Ho is trivalent, with its 4f electrons held in the core, so their levels are left out of the gap.", "check_against_measurements": "This method missed its check: for six elements, differences between mean shifts were 0.32 V off, where 0.25 was allowed and predicting no change gives 0.44. That supports a large change's direction, and not its size. The other quantities are unchecked. No measured shift was compared for Ho. No measured shift was compared for Tl.", "limits": "There is no silicon channel, gate metal or fixed charge, and the layer was put at the interface by hand. The potentials have no explicit long-range electrostatics. PET-MAD's energies favour large dipoles more than r²SCAN's do, so it probably exaggerates differences between layers. The slab's free faces can set its gap. The melt's height is fixed by an assumed volume for each oxide, which the added thickness mostly repeats.", "note": "This is one small glass. Its step scatters from glass to glass by 0.6 to 1.2 V, depending on the layer, so only the mean of many is a prediction. A state's shares are as our DFT code divides it among the atoms, and another division would give other shares.", "caution": "Some of these results are doubtful; see the notes after them.", "zero_of_the_shifts": "The blank only adds HfO₂ to HfO₂, which should shift nothing, yet its vacuum step lies 0.26 ± 0.05 V from that of the stack with no layer, for an unknown cause. So the zero of these shifts is unsure by about that much, and those from the blank were mostly more negative than the measured ones.", "threshold_shift_of_all_cells_V": {"mean": -0.807, "standard_error": 0.076, "cells": 126, "mean_from_the_stack_with_no_layer": -0.536}, "r2SCAN": {"vacuum_step_hafnia_less_silica_eV": 0.386, "slab_gap_eV": 3.569, "highest_filled_state_shares": {"Si": 0.0, "O": 0.93, "Hf": 0.04, "Tl": 0.03, "Ho": 0.0}, "lowest_empty_state_shares": {"Si": 0.07, "O": 0.45, "Hf": 0.0, "Tl": 0.47, "Ho": 0.01}, "threshold_shift_V": -2.218, "largest_force_left_eV_per_angstrom": 0.088, "dopants": {"Ho": {"effective_coordination_number": 5.29, "oxygen_bond_angstrom": 2.252, "share_of_its_oxygens_on_Si": 0.47, "share_of_its_oxygens_on_Hf": 0.65}, "Tl": {"effective_coordination_number": 3.09, "oxygen_bond_angstrom": 2.642, "share_of_its_oxygens_on_Si": 0.7, "share_of_its_oxygens_on_Hf": 0.4}}, "Si_O_Si_bridges": 42, "oxygens_on_one_Si": 12, "O_O_bonds": 0}, "structure_from_the_learned_potentials": {"cell_angstrom": [10.5, 10.5, 29.0], "elements": "Si O O O O Si O Si O O O O O O O O Si O O O O Si Si O Si Si Si Si O O O O O O O O O Si O O O Si Si O O O Si O Si Si Si Si O O Si O O O O O O O Si Si O O Si Si O Si O O Hf O O O Hf O O Hf O Hf Hf Hf O O O Hf Hf Hf O O O O O O O O O O O Hf O Hf Hf O O O Hf Hf O Hf O Hf O O O O O Hf Hf O O O O O Hf O O O O Hf Hf O Hf O O O O O O O Hf Hf Tl O O Ho Tl Ho O O O O Tl O O Ho Ho Tl", "tags": "1111100110011010000000000111011101111111110010011001101101101011000000012121111111212112121212121221222211211111112122222122211122122111222212221111111111111111", "positions_angstrom": [[1.543, 9.53, 11.285], [6.001, 3.817, 11.147], [5.057, 7.556, 14.513], [1.996, 8.0, 11.008], [4.226, 0.132, 10.356], [8.188, 0.898, 6.719], [1.486, 5.811, 5.07], [4.103, 0.29, 11.991], [0.005, 6.314, 11.568], [5.612, 6.841, 7.066], [10.018, 4.666, 8.329], [8.319, 3.606, 9.731], [9.479, 5.422, 13.875], [2.063, 1.444, 7.69], [8.734, 9.05, 10.323], [3.98, 1.221, 5.741], [5.26, 0.381, 6.312], [0.76, 6.857, 7.385], [5.217, 0.581, 7.912], [10.128, 4.132, 5.823], [8.543, 2.496, 7.045], [6.962, 6.324, 7.865], [1.515, 7.2, 5.979], [6.756, 0.891, 5.907], [4.861, 9.972, 9.021], [1.56, 6.407, 11.126], [9.051, 2.217, 10.082], [5.101, 9.174, 14.464], [9.312, 0.175, 5.745], [8.812, 1.368, 18.08], [8.019, 5.5, 11.568], [2.52, 5.615, 12.122], [3.102, 7.544, 6.193], [0.12, 9.504, 12.038], [9.131, 0.04, 15.936], [2.556, 10.352, 12.262], [6.241, 9.347, 9.604], [8.052, 1.337, 12.004], [1.512, 10.389, 9.905], [10.265, 1.674, 9.15], [6.602, 5.545, 9.257], [5.459, 2.755, 13.279], [1.259, 4.335, 5.783], [4.125, 8.691, 8.328], [1.64, 5.736, 9.627], [7.865, 5.227, 7.0], [2.407, 1.551, 6.06], [8.693, 7.761, 12.716], [9.175, 6.18, 12.499], [0.943, 5.465, 8.206], [9.067, 4.085, 7.078], [7.735, 9.153, 9.043], [4.418, 1.892, 12.266], [0.387, 9.993, 7.609], [9.058, 9.113, 11.912], [3.898, 9.879, 15.336], [1.448, 0.438, 5.364], [7.74, 1.219, 10.404], [5.251, 4.26, 13.812], [7.754, 7.709, 8.298], [9.455, 2.183, 11.711], [8.077, 10.421, 8.064], [7.219, 4.6, 10.47], [9.949, 1.064, 16.894], [0.643, 8.482, 5.426], [5.111, 9.277, 5.988], [0.287, 9.986, 5.986], [4.492, 8.036, 6.871], [2.027, 2.975, 5.326], [0.948, 0.635, 8.61], [1.867, 4.512, 7.286], [8.257, 10.364, 12.647], [8.453, 9.725, 22.392], [3.538, 0.683, 18.16], [4.572, 9.718, 23.878], [5.899, 9.834, 19.764], [9.894, 0.863, 19.832], [1.04, 8.024, 18.154], [0.754, 9.751, 20.084], [2.355, 6.341, 18.299], [5.96, 6.193, 20.032], [4.985, 8.057, 19.728], [0.618, 0.963, 23.489], [2.168, 9.66, 18.69], [7.338, 0.976, 22.108], [8.673, 4.499, 18.264], [8.851, 7.703, 18.221], [5.869, 0.971, 23.502], [7.371, 6.193, 18.614], [3.21, 6.209, 22.398], [3.405, 9.762, 20.323], [1.763, 9.711, 23.916], [5.954, 2.642, 19.631], [4.572, 6.212, 23.879], [3.443, 6.206, 20.128], [1.764, 6.208, 23.916], [3.504, 8.129, 18.357], [7.017, 6.224, 23.93], [1.767, 2.709, 23.915], [7.732, 3.208, 16.101], [4.622, 4.468, 21.914], [0.62, 7.961, 23.493], [4.618, 0.966, 21.917], [0.619, 4.461, 23.492], [1.647, 3.227, 17.512], [2.882, 2.486, 16.12], [4.575, 2.72, 23.871], [7.591, 6.282, 16.258], [7.292, 2.861, 18.147], [10.11, 7.922, 19.737], [8.695, 6.206, 20.281], [4.771, 0.948, 19.841], [3.431, 6.148, 16.511], [9.998, 4.427, 19.844], [9.865, 0.975, 21.905], [3.553, 2.684, 20.359], [9.869, 7.97, 21.909], [4.622, 7.96, 21.92], [9.822, 9.724, 23.863], [5.869, 4.471, 23.504], [8.455, 6.224, 22.397], [0.702, 6.051, 19.7], [7.34, 7.972, 22.112], [7.018, 2.722, 23.924], [7.015, 9.722, 23.921], [8.789, 9.754, 20.236], [4.623, 4.393, 19.753], [6.181, 7.748, 17.963], [2.091, 0.961, 22.101], [9.824, 6.219, 23.87], [8.712, 2.69, 20.278], [8.453, 2.725, 22.393], [3.208, 9.712, 22.399], [0.665, 0.478, 17.808], [4.255, 1.131, 16.291], [5.271, 1.838, 14.643], [9.867, 4.473, 21.908], [2.096, 7.959, 22.108], [7.34, 4.478, 22.113], [2.092, 4.46, 22.102], [0.636, 2.836, 19.257], [9.826, 2.721, 23.865], [5.871, 7.968, 23.506], [3.208, 2.712, 22.394], [1.554, 3.808, 13.491], [5.018, 9.805, 12.904], [0.836, 4.979, 17.089], [9.284, 4.731, 15.997], [4.02, 3.377, 9.836], [5.378, 5.616, 15.808], [6.089, 1.406, 17.164], [5.987, 4.617, 17.946], [6.498, 9.688, 15.132], [10.453, 2.488, 16.285], [4.969, 6.384, 12.091], [3.095, 4.336, 18.404], [7.065, 2.143, 13.013], [7.711, 8.5, 16.586], [7.357, 1.272, 15.222], [2.255, 7.519, 14.985]]}, "structure_after_r2SCAN": {"cell_angstrom": [10.5, 10.5, 29.0], "elements": "Si O O O O Si O Si O O O O O O O O Si O O O O Si Si O Si Si Si Si O O O O O O O O O Si O O O Si Si O O O Si O Si Si Si Si O O Si O O O O O O O Si Si O O Si Si O Si O O Hf O O O Hf O O Hf O Hf Hf Hf O O O Hf Hf Hf O O O O O O O O O O O Hf O Hf Hf O O O Hf Hf O Hf O Hf O O O O O Hf Hf O O O O O Hf O O O O Hf Hf O Hf O O O O O O O Hf Hf Tl O O Ho Tl Ho O O O O Tl O O Ho Ho Tl", "tags": "1111100110011010000000000111011101111111110010011001101101101011000000012121111111212112121212121221222211211111112122222122211122122111222212221111111111111111", "positions_angstrom": [[1.469, 9.55, 11.29], [6.004, 3.77, 11.07], [4.964, 7.252, 14.164], [1.927, 8.056, 10.894], [4.106, 0.082, 10.278], [8.188, 0.898, 6.719], [1.486, 5.811, 5.07], [4.04, 0.198, 11.906], [-0.041, 6.392, 11.459], [5.612, 6.841, 7.066], [10.018, 4.666, 8.329], [8.32, 3.591, 9.681], [9.511, 5.348, 13.737], [2.063, 1.444, 7.69], [8.727, 9.024, 10.322], [3.98, 1.221, 5.741], [5.26, 0.381, 6.312], [0.76, 6.857, 7.385], [5.217, 0.581, 7.912], [10.128, 4.132, 5.823], [8.543, 2.496, 7.045], [6.962, 6.324, 7.865], [1.515, 7.2, 5.979], [6.756, 0.891, 5.907], [4.861, 9.972, 9.021], [1.53, 6.464, 11.086], [9.042, 2.2, 10.044], [4.926, 8.86, 14.192], [9.312, 0.175, 5.745], [8.651, 0.888, 17.511], [8.002, 5.5, 11.486], [2.521, 5.786, 12.114], [3.102, 7.544, 6.193], [0.062, 9.498, 12.066], [9.074, -0.44, 15.391], [2.5, 10.339, 12.26], [6.24, 9.363, 9.612], [8.021, 1.304, 11.935], [1.442, 10.442, 9.938], [10.255, 1.693, 9.09], [6.584, 5.519, 9.215], [5.401, 2.58, 13.194], [1.259, 4.335, 5.783], [4.125, 8.691, 8.328], [1.65, 5.733, 9.614], [7.865, 5.227, 7.0], [2.407, 1.551, 6.06], [8.646, 7.722, 12.729], [9.168, 6.151, 12.416], [0.943, 5.465, 8.206], [9.067, 4.085, 7.078], [7.732, 9.154, 9.048], [4.417, 1.787, 12.095], [0.387, 9.993, 7.609], [9.013, 9.079, 11.922], [3.655, 9.5, 14.986], [1.448, 0.438, 5.364], [7.726, 1.199, 10.33], [5.045, 4.041, 13.723], [7.754, 7.709, 8.298], [9.429, 2.137, 11.667], [8.077, 10.421, 8.064], [7.208, 4.572, 10.418], [9.833, 0.61, 16.355], [0.643, 8.482, 5.426], [5.111, 9.277, 5.988], [0.287, 9.986, 5.986], [4.492, 8.036, 6.871], [2.027, 2.975, 5.326], [0.948, 0.635, 8.61], [1.867, 4.512, 7.286], [8.163, 10.329, 12.596], [8.237, 9.293, 21.845], [3.258, 0.318, 17.733], [4.356, 9.286, 23.332], [5.676, 9.352, 19.138], [9.701, 0.44, 19.31], [0.762, 7.599, 17.618], [0.543, 9.33, 19.548], [2.068, 5.879, 17.812], [5.772, 5.84, 19.531], [4.728, 7.611, 19.18], [0.402, 0.532, 22.942], [1.963, 9.21, 18.174], [7.122, 0.544, 21.562], [8.476, 4.107, 17.809], [8.518, 7.366, 17.732], [5.654, 0.539, 22.956], [7.166, 5.766, 18.116], [2.994, 5.777, 21.851], [3.215, 9.282, 19.776], [1.547, 9.279, 23.37], [5.762, 2.247, 19.287], [4.356, 5.781, 23.333], [3.234, 5.775, 19.584], [1.549, 5.776, 23.37], [3.25, 7.658, 17.779], [6.802, 5.793, 23.384], [1.552, 2.278, 23.369], [7.57, 2.75, 15.781], [4.406, 4.037, 21.368], [0.404, 7.53, 22.947], [4.402, 0.534, 21.37], [0.404, 4.029, 22.946], [1.482, 2.649, 17.188], [2.718, 2.068, 15.705], [4.359, 2.289, 23.325], [7.462, 5.744, 15.786], [7.153, 2.435, 17.841], [9.842, 7.549, 19.218], [8.512, 5.794, 19.747], [4.617, 0.524, 19.311], [2.957, 5.715, 15.879], [9.862, 4.055, 19.308], [9.649, 0.544, 21.358], [3.317, 2.248, 19.787], [9.654, 7.538, 21.363], [4.407, 7.529, 21.373], [9.607, 9.293, 23.316], [5.653, 4.039, 22.958], [8.24, 5.793, 21.851], [0.512, 5.692, 19.266], [7.124, 7.541, 21.565], [6.802, 2.29, 23.378], [6.799, 9.29, 23.375], [8.577, 9.33, 19.701], [4.421, 3.95, 19.248], [5.854, 7.118, 17.221], [1.876, 0.529, 21.554], [9.608, 5.787, 23.324], [8.456, 2.256, 19.687], [8.238, 2.294, 21.847], [2.992, 9.28, 21.853], [0.58, 0.125, 17.282], [4.091, 0.735, 15.94], [5.184, 1.51, 14.411], [9.651, 4.041, 21.362], [1.88, 7.528, 21.561], [7.124, 4.046, 21.567], [1.876, 4.029, 21.556], [0.434, 2.336, 18.91], [9.61, 2.289, 23.318], [5.655, 7.536, 22.96], [2.992, 2.281, 21.848], [2.025, 3.972, 13.898], [4.949, 9.596, 12.676], [0.553, 4.404, 16.898], [9.122, 4.214, 15.615], [3.966, 3.354, 9.894], [5.106, 5.436, 15.576], [5.855, 1.006, 16.935], [5.787, 4.165, 17.534], [6.258, 9.362, 14.962], [10.312, 2.064, 15.797], [4.891, 6.435, 11.777], [2.922, 3.917, 17.859], [7.019, 2.084, 12.929], [7.574, 7.881, 15.933], [7.227, 0.83, 15.019], [1.805, 7.452, 14.661]]}, "notes_on_the_results": {"known_limit": "Where our DFT code holds a lanthanide's 4f shell in the core, it uses pslibrary's PAW files with an added f projector. That projector was set by agreement with VASP, so a repeat in VASP isn't wholly independent. "}, "run_times": ["melt and quench of 2 cells with the learned potential PET-MAD, 64 runs (160 atoms): 2,707 to 10,926 s each on 4 vCPUs (AMD EPYC, Intel Xeon).", "r²SCAN relaxation in our DFT code, 126 runs (160 atoms): 123 to 1,698 s each on 16 vCPUs (AMD EPYC, Intel Xeon).", "HSE06 single point in our DFT code, 4 runs (160 atoms): 469 to 783 s each on 16 vCPUs (AMD EPYC, Intel Xeon)."]}